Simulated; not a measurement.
{"formula": "Co3O4", "space_group": "Fd-3m", "property": "relaxed structure and ground state", "method": {"name": "r²SCANh", "program": "dft", "in_general": "The crystal is relaxed with density functional theory in a plane-wave PAW code, using r²SCANh, a hybrid of r²SCAN with a tenth of exact exchange, with spin. DFT starts from a learned potential's guess (PET-MAD or PET-OMat) where that lies near the starting structure, and from the starting structure too where the guess goes far. A few collinear magnetic orders are tried wherever a moment survives, and the relaxation keeps the starting symmetry unless such an order lowers it. All this is at 0 K, for perfectly ordered crystals, without zero-point energy, spin–orbit coupling, a Hubbard U or long-range dispersion forces. Here r²SCAN relaxes each crystal first and searches its magnetic orders. r²SCANh then relaxes it again on a coarser k-mesh, and its energy is corrected to the usual mesh by the change that r²SCAN shows between the two. That leaves an error of about 2 meV per atom in an insulator, and up to 20 in a metal. Where both functionals give a crystal no moments and a gap of over 0.15 eV, and r²SCAN shows that the coarser mesh displaces its structure, that is corrected in the same way.", "caveats": ["The hcp Co that was compared keeps the crystal's symmetry. In our tests in HSE06, a state of its d orbitals with lower symmetry lay up to 0.11 eV per atom below that, though still above fcc Co."]}, "notes": ["The hcp Co that was compared keeps the crystal's symmetry. In our tests in HSE06, a state of its d orbitals with lower symmetry lay up to 0.11 eV per atom below that, though still above fcc Co."], "structure": {"origin_choice": 2, "cell": {"a": 8.04}, "sites": [["Co", "8a", 0.125, 0.125, 0.125], ["Co", "16d", 0.5, 0.5, 0.5], ["O", "32e", 0.2638, 0.2638, 0.2638]], "relaxed_in": "r²SCANh", "starting_structure": "a measured one from the Crystallography Open Database", "before_relaxation": {"space_group": "Fd-3m", "origin_choice": 2, "cell": {"a": 8.082}, "sites": [["Co", "8a", 0.125, 0.125, 0.125], ["Co", "16d", 0.5, 0.5, 0.5], ["O", "32e", 0.2627, 0.2627, 0.2627]]}}, "values": {"volume_Å3_per_atom": 9.28, "density_g_per_cm3": 6.15, "formation_energy_eV_per_atom": -1.498, "band_gap_eV": 2.65, "least_direct_gap_eV": 2.7, "magnetic_order": "antiferromagnetic", "net_spin_moment_μB_per_formula_unit": 0.0, "largest_atomic_spin_moment_μB": 2.43}, "measured": ["Measured at 301 K: a = 8.082 Å (Physics and Chemistry of Minerals 17, 168, 1990; COD 9005887). The relaxed volume is 1.6% smaller. In the measured cell, the relaxed fractional coordinates put every atom within 0.02 Å of its measured place."], "notes_on_the_results": {"notes": ["Relaxed Co₃O₄: space group Fd-3m, 14 atoms in the primitive cell, 9.28 Å³ per atom, 6.15 g/cm³", "Neighbours: Co1 has 4 O at 1.93 Å [CoO₄ tetrahedron]. Co2 has 6 O at 1.91 Å [CoO₆ octahedron, angles 83 to 97°]. O has 4 Co (3 at 1.91 and 1 at 1.93 Å). The shortest Co–Co distance is 2.84 Å.", "Formation energy: −1.498 eV per atom, from ferromagnetic fcc Co (space group Fm-3m; r²SCANh puts this form 136 meV per atom lower than hcp Co) and O₂ molecules.", "Magnetism: antiferromagnetic, with no net moment. Spins are opposed in 3/4 of the Co1–Co1 pairs at 3.48 Å. The spins form (111) layers 1.2 to 3.5 Å apart, two up and two down. The moments within atomic spheres, whose radii are about 0.4 of each atom's shortest bond and so grow with it, are Co1 ±2.43, O ±0.05 μB. r²SCAN searched the magnetic orders from 11 collinear starts, and its best with opposed spins was then relaxed in r²SCANh, as were parallel spins. In r²SCANh it lies 19.1 meV per magnetic atom below them. In r²SCAN itself, the best order with opposed spins lies 22 meV per magnetic atom below parallel spins.", "r²SCAN had relaxed the crystal to 9.30 Å³ per atom.", "Band gap (r²SCANh): 2.65 eV, indirect. The least direct gap is 2.70 eV. That is in the zone of the magnetic cell, which is twice as large as the crystal's primitive cell and folds its bands. On this structure r²SCAN's gap is 1.31 eV, and its least direct gap is 1.35 eV."]}, "run_times": {"this_calculation": ["r²SCAN single point, 17 runs: from 3 s (14 atoms, 4×4×4 k-mesh, light settings) to 69 s (28 atoms, 32 k-points, spin-polarised) on 4 vCPUs, summing to 7.6 min.", "r²SCAN single point, 2 runs (28 atoms, spin-polarised): 44 s (196 k-points) and 74 s (256 k-points) on 16 vCPUs (Intel Xeon).", "r²SCAN relaxation (14 atoms, 4×4×4 k-mesh, spin-polarised, 4 steps): 30 s on 4 vCPUs (Intel Xeon).", "r²SCANh single point, 2 runs (28 atoms, 32 k-points, spin-polarised): 3.1 to 5.6 min each on 32 vCPUs (Intel Xeon).", "r²SCANh single point, 2 runs (14 atoms, 4×4×4 k-mesh, spin-polarised): 44 to 69 s each on 16 vCPUs (Intel Xeon).", "PBEsol+U single point, 4 runs (spin-polarised): from 5 s (14 atoms, 3×3×3 k-mesh) to 24 s (28 atoms, 16 k-points) on 4 vCPUs, summing to 58 s.", "PBEsol+U search for the lowest filling of the orbitals, 2 runs (spin-polarised, light settings): 48 s (14 atoms, 3×3×3 k-mesh) and 1.9 min (28 atoms, 16 k-points) on 4 vCPUs (Intel Xeon).", "r²SCANh relaxation (28 atoms, 32 k-points, spin-polarised, 4 steps): 15 min on 32 vCPUs (Intel Xeon).", "r²SCANh relaxation (14 atoms, 4×4×4 k-mesh, spin-polarised, 4 steps): 1.9 min on 16 vCPUs (Intel Xeon).", "r²SCAN single point with band energies, 3 runs (28 atoms, 196 k-points, spin-polarised): from 45 s (bands at 29 k-points) to 50 s (bands at 48 k-points) on 16 vCPUs (AMD EPYC), summing to 2.4 min.", "r²SCANh single point with band energies (28 atoms, 32 k-points, bands at 3 k-points, spin-polarised): 4.1 min on 16 vCPUs (AMD EPYC).", "Together these used 16 vCPU-hours."]}}